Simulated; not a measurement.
{"material": "amorphous Zn₅₆Sn₃₄W₁₀ oxide", "nominal_atomic_percent": {"O": 60.63, "Sn": 13.39, "W": 3.94, "Zn": 22.05}, "how_its_cells_were_made": "The learned potential PET-MAD-S 1.6 cooled 6 melts of about 100 atoms (starting temperature 3300 to 3600 K) at 73 to 78 K/ps, with its pressure corrected to DFT's, to 45% of their starting temperature, and then to 300 K in a few ps. VASP, in r²SCAN+rVV10 without spin, then relaxed each glass's atoms and volume at 0 K. Springs kept the hot anions from pairing. So fast a quench leaves more disorder than a real glass has, and the composition may really crystallise or unmix.", "cell": "Number 5 of 6. One cell's values scatter about the glass's.", "atoms_in_the_cell": {"O": 62, "Sn": 14, "W": 4, "Zn": 22}, "structure": {"method": "A learned potential's quench, last relaxed in r²SCAN+rVV10 by our DFT code.", "cubic_cell_side_angstrom": 10.76, "positions_angstrom": {"O": [[1.26, 8.85, 1.04], [1.59, 3.83, 10.5], [7.12, 0.85, 2.78], [6.98, 0.82, 5.65], [3.19, 10.69, 7.94], [4.37, 0.45, 5.29], [9.57, 2.48, 3.68], [5.49, 6.37, 3.56], [6.51, 9.18, 7.63], [7.59, 0.78, 0.14], [5.29, 9.84, 10.12], [4.25, 10.43, 2.41], [0.48, 5.84, 2.2], [1.16, 1.8, 7.37], [2.95, 4.88, 4.47], [8.53, 5.27, 3.71], [4.27, 2.41, 3.56], [4.51, 5.91, 6.87], [6.53, 3.25, 6.79], [7.3, 6.66, 5.99], [5.7, 1.1, 8.62], [2.45, 7.55, 8.62], [3.67, 8.14, 1.29], [7.12, 5.89, 8.55], [1.19, 10.24, 5.96], [8.76, 5.57, 10.5], [3.82, 2.72, 6.4], [6.06, 6.55, 0.86], [3.35, 5.85, 10.53], [9.59, 9.38, 0.42], [1.81, 4.45, 7.71], [8.94, 7.16, 2.14], [10.33, 3.66, 9.04], [9.35, 10.09, 3.61], [0.29, 6.73, 10.33], [5.12, 4.31, 9.66], [6.56, 8.78, 4.57], [0.19, 4.94, 4.74], [10.3, 7.7, 4.45], [4.24, 8.58, 5.97], [3.06, 2.44, 9.16], [9.7, 1.29, 6.06], [3.89, 4.47, 2.04], [0.31, 9.51, 8.78], [6.61, 3.5, 4.25], [1.44, 0.24, 2.75], [9.68, 3.37, 1.02], [9.04, 3.92, 6.61], [6.93, 9.05, 1.8], [7.93, 8.4, 9.61], [2.3, 8.68, 3.63], [8.69, 0.72, 8.51], [4.53, 2.0, 0.45], [9.67, 6.64, 7.82], [7.77, 3.36, 9.43], [6.79, 3.79, 1.42], [9.1, 9.1, 6.67], [1.71, 2.3, 4.79], [0.29, 1.42, 9.68], [10.05, 0.82, 1.14], [2.54, 0.01, 0.17], [1.67, 3.17, 2.21]], "Sn": [[6.81, 5.04, 10.53], [9.2, 2.09, 10.31], [5.39, 7.11, 5.43], [3.56, 3.79, 0.15], [7.02, 10.38, 9.2], [10.33, 10.62, 7.27], [8.47, 10.39, 1.77], [0.57, 10.38, 10.63], [5.51, 2.2, 5.35], [7.91, 7.69, 7.69], [8.89, 4.86, 8.37], [4.0, 0.62, 9.71], [9.28, 7.46, 0.2], [2.67, 0.96, 6.23]], "W": [[1.33, 3.05, 8.72], [10.19, 6.1, 3.61], [2.62, 9.69, 2.22], [2.72, 3.31, 3.64]], "Zn": [[5.48, 8.45, 0.58], [0.1, 4.85, 0.52], [10.44, 3.09, 5.37], [5.84, 2.99, 8.51], [5.65, 4.44, 2.94], [3.85, 6.11, 8.68], [8.5, 1.01, 4.41], [0.18, 1.93, 2.42], [8.43, 3.59, 2.57], [8.51, 8.76, 4.83], [3.11, 8.84, 7.44], [3.26, 4.57, 6.38], [6.17, 1.82, 1.37], [0.53, 7.46, 8.45], [0.51, 9.57, 4.22], [5.71, 10.02, 6.09], [8.08, 2.01, 7.0], [4.12, 6.37, 1.77], [5.89, 10.06, 3.27], [7.56, 4.67, 5.54], [2.15, 7.4, 10.74], [7.06, 7.18, 2.61]]}}, "density": {"method": "The volume that VASP's r²SCAN+rVV10 gave after the learned potential's quench.", "known_error": "It was 4% from the measured density (root mean square) in 45 oxide glasses and dense films.", "g_per_cm3": 6.44}, "thermal_conductivity": {"method": "Calculated by the harmonic theory of Allen and Feldman, in r²SCAN+rVV10 without spin, by our plane-wave PAW DFT code. That relaxed the cell's atoms again at its volume, to 0.003 eV/Å, and found its force constants by perturbation theory, at 500 eV and Γ. They were interpolated to 4×4×4 wavevectors, with the long-ranged forces of the Born charges. A mode's diffusivity sums its couplings to the others by the heat flux, and we gave that sum's delta function a Gaussian's standard deviation of 1 meV, which is four spacings of the lower half of the modes. The modes have Bose–Einstein statistics, and the structure is frozen at every temperature. Anharmonicity, the long free paths of sound waves, any electrons' heat and a film's interfaces are left out.", "known_error": "It usually reads low, and it failed its check on films. For about 55 bulk oxide glasses at room temperature, it gave a median 0.8 of the measured value, and 0.65 to 1.1 for eight in ten. About a quarter of those were measured as diffusivities, which we multiplied by our own heat capacities. For 19 oxide and nitride films the median was 0.8 too, but that range was 0.5 to 1.6, and it predicted the changes between one laboratory's films no better than assuming none. In–Zn and In–Ga–Zn oxides read 0.45 to 0.75, and no oxide of Hf or Zr could be checked. Other temperatures are nearly unchecked, and the cold values can be much lower still, as Si₃N₄'s was at 100 K.", "at_300_k_w_per_m_k": 0.781, "along_x_y_and_z_at_300_k_w_per_m_k": [0.798, 0.793, 0.754], "by_temperature_w_per_m_k": {"100 K": 0.43, "150 K": 0.571, "200 K": 0.668, "250 K": 0.735, "300 K": 0.781, "400 K": 0.838, "500 K": 0.869, "600 K": 0.887}}, "dielectric_response": {"method": "Perturbation theory in r²SCAN+rVV10 by our DFT code, on a shifted 2×2×2 mesh, with the ions' part from the harmonic modes at Γ. One soft mode can dominate that part in a cell.", "known_error": "These weren't themselves checked against measurements. In 356 oxide cells both constants were a median 2% above those of a method in VASP, whose static constant erred by about 25% against measured oxides. That one was 1.6 to 1.8 times too high for five of nine films with much La or Zr, and only 0.4 to 0.6 of the four highest measured constants, those of Nb₂O₅, SrTa₂O₆, LaLuO₃ and a bismuth borate.", "electronic_dielectric_constant": 4.28, "static_dielectric_constant": 14.9, "mean_born_charges_e": {"O": -2.07, "Sn": 4.07, "W": 5.45, "Zn": 2.24}}, "run_times": ["r²SCAN+rVV10 relaxation, perturbation theory with a field and Allen–Feldman sums in our DFT code (102 atoms): 689 s on 16 vCPUs (AMD EPYC)."]}